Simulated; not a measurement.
{"film": "amorphous InGaZnO₄ (cooled at 3 K/ps)", "defect": "one added H", "method": "Plane-wave PAW DFT in VASP 6.6.1, with the potentials In_d, Ga_d_GW, Zn, O and H, at 450 eV, in a periodic amorphous cell of about 72 metal atoms, made self-consistent at the one k-point (¼, ¼, ¼). Each run begins with a rough one in PBEsol, which in a charged cell gives a BRMIX warning, as it starts from neutral atoms. Every run is a single point at a structure that r²SCAN relaxed in our DFT code, in a cell that a learned potential had quenched. A defect's structure is a minimum from a search about one site. It needn't be the lowest there, nor its charge the stable one. The cell has one defect for about 100 O, and a uniform background cancels any charge. Its O are matched to the perfect film's by the least movement, which also names any vacant site, and a distance from the defect is from the nearest of that site and its H. The O K edge is the absorption of X-rays by one O's 1s electron, in the dipole approximation, as the mean of three polarisations. The cell is made self-consistent, without spin, with a whole 1s electron or half of one taken from that O and from the cell, in the meta-GGA r²SCAN or LAK. With that density held, the empty levels are found at four special k-points. A line's energy is its level, plus the cost in total energy of the whole hole in the same functional, plus one constant for each method, which puts crystalline ZnO's highest peak at 537.6 eV, the median of seven published spectra, which span 1.1 eV. Lines are Gaussians, 1 eV wide at half height, and there are no vibrations or excitations of a second electron. Everything is for 528 to 548 eV. The edge is where the cross-section first reaches 0.25 Mb, the mean energy is weighted by it, and a peak is a maximum that stands out by 3% of the highest. An initial-state shift is the depth of r²SCAN's 1s level with no hole, less the mean in the perfect cell. For that, the levels of the half of the atoms that lie furthest from the defect are aligned with the perfect cell's. The O is the hydroxyl's, or at a vacancy the one within 4 Å whose level the vacancy changes most, up or down. It's compared with the O at the same site of the perfect film. A film's spectrum would be the mean over all its O. The initial-state shifts aren't corrected for the charged defect's periodic images or background. In, Ga and Zn count as bonded to O within 2.65, 2.35 and 2.5 Å, and to H within 2.45, 2.2 and 2.25, and H to O within 1.3.", "film's_making": "The film is modelled by 8 cubic, periodic and stoichiometric cells of 168 atoms, with no surface and no hydrogen of their own. A learned potential cooled each from a melt, at 3 K/ps from 1,900 to 700 K, at no pressure. r²SCAN relaxed the cells to zero pressure, though a cube keeps a shear stress of about 1 GPa, and aged them: it put a vacancy (neutral, and +2) or a proton at each O, or a hydride beside each metal atom, relaxed, undid that and relaxed again, and kept any form that was over 0.04 eV lower with no O–O or metal–metal bond. A wider search can still find lower ones. A sputtered or ALD film isn't made so, and its structure may differ.", "known_errors": "At three sites in r²SCAN with a whole hole, a 3×3×3 mesh in place of the four k-points changed the cross-section by 1% on average, and moved the edge and peaks by at most 0.1 eV, though a faint peak can come or go. No larger cell was tried, and no second code has repeated a spectrum.", "lab_check": "Six measured peaks of crystalline β-Ga₂O₃, In₂O₃ and Mg(OH)₂ were compared with our nearest ones. On the scale that we had fixed beforehand, from the highest peaks of ZnO and MgO, r²SCAN's with a whole hole were 1.0 eV off on average, or 30% of the peaks' spacing, which misses our bar of 15%. That matched different peaks of MgO, so after seeing the spectra we set the scale here on ZnO alone. On it the miss is 0.5 eV (15%) with a whole hole in either functional, which is no fresh test. Half a hole does as well on the oxides, but gives no separate first peak in the hydroxide. The heights weren't checked, and we found no measured spectrum of a film like these or of a defect.", "series": "O K edges: added H atoms in amorphous InGaZnO₄ (cooled at 3 K/ps)", "cell": {"name": "cell 4, site 108", "atoms_with_no_defect": "In24 Ga24 Zn24 O96", "side_Å": 12.76, "film's_density_g/cm³": 5.88}, "charge": "+1", "hydrogen_is": "a hydroxyl", "atoms_within_4_Å_of_the_defect_or_described_below,_by_their_numbers_in_this_cell,_xyz_in_Å": "H 168: 0.00 0.00 0.00; O 108: 0.55 -0.69 0.45; O 124: -1.31 0.81 -0.79; Ga 37: 0.27 -0.38 2.27; Zn 67: -0.02 0.92 -2.24; Zn 69: 0.34 -2.49 -0.38; Ga 35: -2.41 -0.68 -0.54; O 122: 1.89 1.19 -1.73; O 137: -1.04 0.84 2.62; O 97: -1.67 -2.48 -0.78; O 167: -0.23 -0.97 -2.93; Zn 56: -1.91 2.60 -0.33; O 146: 1.33 2.70 1.45; O 113: -3.11 -0.78 1.10; O 85: -0.48 -2.00 2.80; In 17: 2.70 2.29 -0.04; O 75: 2.75 -1.92 -1.33; Zn 66: -2.90 0.89 2.04; O 144: 1.59 0.05 3.45; Ga 25: 3.21 -0.20 -2.07; Zn 68: -2.32 -2.20 2.20; O 105: 3.87 0.56 -0.23; O 96: -3.10 -0.98 -2.23", "O": "atom 108", "is": "a hydroxyl's O", "neighbours_(and_how_many_O_each_metal_has)": "Ga at 1.87 Å (4 O), Zn at 2.00 Å (4 O); H at 0.989 Å", "from_the_defect_Å": 0.99, "in_the_perfect_film": "Ga at 1.85 Å (4 O), Zn at 2.03 Å (4 O), Zn at 2.07 Å (4 O), Zn at 2.09 Å (4 O)", "moved_from_there_Å": 0.32, "initial-state_shift_in_r²SCAN_eV": 0.78, "of_which_the_change_from_the_perfect_film_eV": 0.49, "absorption_in_the_perfect_film": {"cross-section_in_Mb_at_every_0.5_eV_from_528_eV": {"r²SCAN, whole hole": "0.00 0.00 0.00 0.00 0.00 0.00 0.01 0.03 0.10 0.22 0.41 0.67 1.00 1.23 1.28 1.17 1.06 0.98 0.84 0.78 0.79 0.82 0.79 0.70 0.58 0.49 0.41 0.33 0.29 0.29 0.31 0.28 0.26 0.27 0.31 0.32 0.31 0.34 0.36 0.37 0.38", "r²SCAN, half a hole": "0.00 0.00 0.00 0.00 0.00 0.01 0.02 0.06 0.13 0.23 0.37 0.53 0.74 1.00 1.14 1.20 1.32 1.24 1.04 0.98 1.08 1.15 1.06 0.93 0.83 0.71 0.55 0.43 0.39 0.40 0.37 0.34 0.34 0.36 0.36 0.35 0.37 0.40 0.41 0.42 0.41", "LAK, whole hole": "0.00 0.00 0.00 0.00 0.00 0.00 0.01 0.04 0.11 0.24 0.44 0.70 1.01 1.19 1.23 1.14 1.03 0.95 0.83 0.76 0.75 0.76 0.73 0.65 0.55 0.46 0.39 0.32 0.28 0.28 0.29 0.27 0.26 0.27 0.31 0.32 0.31 0.33 0.35 0.36 0.38"}, "peaks_in_eV_(and_Mb)": {"r²SCAN, whole hole": "534.9 (1.28), 538.6 (0.82)", "r²SCAN, half a hole": "536.1 (1.33), 538.4 (1.15)", "LAK, whole hole": "534.9 (1.24)"}, "edge_eV": {"r²SCAN, whole hole": 532.6, "r²SCAN, half a hole": 532.59, "LAK, whole hole": 532.52}, "mean_energy_eV": {"r²SCAN, whole hole": 538.41, "r²SCAN, half a hole": 538.78, "LAK, whole hole": 538.36}}, "absorption_with_the_defect": {"cross-section_in_Mb_at_every_0.5_eV_from_528_eV": {"r²SCAN, whole hole": "0.00 0.00 0.00 0.00 0.00 0.00 0.00 0.00 0.00 0.01 0.05 0.14 0.29 0.47 0.76 1.07 1.17 1.08 0.94 1.04 1.18 1.20 1.21 1.13 1.01 0.81 0.61 0.49 0.43 0.39 0.38 0.39 0.38 0.36 0.34 0.33 0.37 0.42 0.39 0.35 0.34", "r²SCAN, half a hole": "0.00 0.00 0.00 0.00 0.00 0.00 0.00 0.00 0.01 0.03 0.07 0.14 0.22 0.33 0.46 0.70 0.97 1.02 0.96 0.96 0.87 0.87 0.99 1.18 1.37 1.36 1.13 0.89 0.73 0.62 0.58 0.58 0.56 0.50 0.44 0.47 0.52 0.51 0.45 0.41 0.42", "LAK, whole hole": "0.00 0.00 0.00 0.00 0.00 0.00 0.00 0.00 0.00 0.01 0.05 0.13 0.27 0.45 0.73 1.05 1.17 1.12 0.98 1.03 1.15 1.16 1.17 1.08 0.97 0.82 0.62 0.49 0.42 0.38 0.37 0.37 0.37 0.36 0.34 0.32 0.35 0.41 0.40 0.36 0.34"}, "peaks_in_eV_(and_Mb)": {"r²SCAN, whole hole": "536.0 (1.17), 538.9 (1.21), 546.5 (0.42)", "r²SCAN, half a hole": "536.3 (1.03), 540.2 (1.40), 546.1 (0.52)", "LAK, whole hole": "536.1 (1.17), 538.8 (1.17), 546.7 (0.41)"}, "edge_eV": {"r²SCAN, whole hole": 533.89, "r²SCAN, half a hole": 534.13, "LAK, whole hole": 533.93}, "mean_energy_eV": {"r²SCAN, whole hole": 539.51, "r²SCAN, half a hole": 540.28, "LAK, whole hole": 539.51}}, "change_from_the_perfect_film_eV": {"edge": {"r²SCAN, whole hole": 1.29, "r²SCAN, half a hole": 1.54, "LAK, whole hole": 1.41}, "mean energy": {"r²SCAN, whole hole": 1.11, "r²SCAN, half a hole": 1.51, "LAK, whole hole": 1.15}}, "run_times": ["r²SCAN ground state, with core levels and field gradients, in VASP, 2 runs (168 to 169 atoms): 456 to 926 s each on 16 vCPUs (AMD EPYC, Intel Xeon).", "r²SCAN single point with a core hole, and its absorption at that density, in VASP, 2 runs (168 to 169 atoms): 2,101 to 3,000 s each on 16 vCPUs (AMD EPYC, Intel Xeon).", "r²SCAN single point with half a core hole, and its absorption at that density, in VASP, 2 runs (168 to 169 atoms): 1,999 to 2,506 s each on 16 vCPUs (AMD EPYC).", "LAK single point with a core hole, and its absorption at that density, in VASP, 2 runs (168 to 169 atoms): 2,272 to 2,284 s each on 16 vCPUs (Intel Xeon).", "LAK ground state, with core levels and field gradients, in VASP, 2 runs (168 to 169 atoms): 609 to 818 s each on 16 vCPUs (AMD EPYC, Intel Xeon)."]}